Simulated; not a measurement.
{"formula": "Ag6SF5", "space_group": "C2/m", "property": "orbital make-up of the electronic states", "method": {"name": "r²SCAN, with Löwdin's projections of the states", "program": "our DFT code", "known_error": "In our tests on 61 crystals, our DFT code and VASP agreed within 0.05 eV on a centre and 1 point on a share nine times in ten, but another choice of orbitals often changes a share by 10 to 60% of itself, and typically moves a centre by 0.1 eV, or by 0.3 for an early metal's d and 0.7 for a metal's p."}, "notes": ["Our DFT code projects the states on free atoms' orbitals, made orthogonal by Löwdin's method, and our own script averages over energy, so counts and shares are approximate.", "A shell's centre is the mean energy of the middle 80% of its filled states, over all its element's atoms, and its marks are the means around their 10% and 90% points. Its count includes its share of the bonds, so a formally empty shell has one too.", "What a shell has below the lowest energy that is counted, as in the 2s bands of N, O and F, is left out, so its count can be short.", "Energies are from the Fermi level, and states are counted down to −12 eV. A shell may have gaps between its marks, so its centre is a mean and needn't be a level. Weight in a distant band can pull a mark far out, and the centre too.", "Densities of states are of both spins, and are converged to about 5%, except beside narrow peaks and in dips. Those at the Fermi level are averaged over about 0.1 eV, so beside a steep edge they take in its tail.", "The rest of the states lies in shells that aren't named, such as most elements' outer s, or in no orbital, as between the atoms. Most metals' empty p shells aren't projected on, so their neighbours' counts and shares take in part of that weight."], "values": {"filled_shells": {"Ag 4d": {"electrons_per_atom": 9.8, "centre_eV": -2.55, "lower_mark_eV": -4.7, "upper_mark_eV": -1.4}, "S 3p": {"electrons_per_atom": 4.7, "centre_eV": -3.72, "lower_mark_eV": -5.9, "upper_mark_eV": -0.2}, "F 2p": {"electrons_per_atom": 5.7, "centre_eV": -4.24, "lower_mark_eV": -5.5, "upper_mark_eV": -1.6}}, "states_at_the_fermi_level_per_eV_per_atom": 0.55, "mean_states_per_eV_per_atom_in_ranges_from_the_fermi_level": {"−1.5 to 0 eV": 0.56, "−0.3 to 0 eV": 0.69, "0 to 0.3 eV": 0.28, "0 to 1.5 eV": 0.065}, "shares_at_the_fermi_level_percent": {"Ag 4d": 50, "S 3p": 27, "F 2p": 16, "the rest": 7}, "states_at_the_fermi_level_per_eV_per_atom_of_its_element": {"Ag 4d": 0.55, "S 3p": 1.8, "F 2p": 0.2}}, "structure": {"cell": {"a": 6.249, "b": 11.392, "c": 5.399, "beta": 110.13}, "sites": [["Ag", "4i", 0.2323, 0, 0.7047], ["Ag", "8j", 0.2385, 0.164, 0.2324], ["S", "2a", 0, 0, 0], ["F", "2d", 0, 0.5, 0.5], ["F", "4g", 0, 0.3459, 0], ["F", "4h", 0, 0.2086, 0.5]], "relaxed_in": "r²SCAN", "starting_structure": "a calculated one from the Alexandria database"}, "ground_state": {"method": "r²SCAN", "program": "our DFT code", "energy_above_hull_meV_per_atom": 17, "magnetic_order": "none"}, "notes_on_the_results": {"notes": ["Within 1.5 eV of the Fermi level the density of states, per eV and atom and averaged over about 0.1 eV, is highest (1.20) at the lower end of that range. Unaveraged, it is under 0.002, as in a gap or a very light band, from about +0.28 to +0.68 eV.", "The remaining notes are on the crystal's structure and ground state.", "The ground state's Fermi level lies about 0.3 eV below a gap of about 0.3 eV, with 1 hole between them for every 12 atoms."]}, "run_times": {"this_property": ["Our DFT code, r²SCAN single point with density of states (12 atoms, 7×7×7 k-mesh, 13×13×13 k-mesh for the density of states): 56 s on 16 vCPUs (AMD EPYC)."]}}